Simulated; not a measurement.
{"step": "SiI3N(CH3)2* → SiI2N(CH3)2* + I*", "face": "hexagonal MoSi₂(10-11)", "about": "Part of a network of reactions for the thermal atomic layer deposition of MoSi2 on itself. The slab was cut from the crystal at rev-vdW-DF2's lattice (a = 4.612, c = 6.600 Å), and is 6.8 Å thick, with its lowest 45% of atoms held and Si outermost. In rev-vdW-DF2 it had the lowest surface energy, by only 0.7%, of 24 endings of 6 low-index faces that aren't polar, each in its smallest cell, at chemical potentials midway between those of the film's equilibria with its two neighbouring solids. In rev-vdW-DF2's tests of this slab with Cl, CO and an adatom, a finer k-mesh than the energies' moved an energy of adsorption by up to 0.02 eV (1.5%), a wider cell (where the site was the same) by 0.02 eV (1.3%), and more held layers by 0.03 eV (2.0%), where the percentages are of those energies' mean size. The solid MoSi2 of a cycle's reactions is the usual form, against which this one's static energy is +0.028 eV an atom in rev-vdW-DF2. The film is taken to be this form of the crystal, though it may grow in another, or be amorphous.", "method": "Plane-wave PAW DFT in our DFT code. rev-vdW-DF2 made the structures and vibrations, from starts that learned potentials proposed, and r²SCAN+rVV10, optB88-vdW and RPBE are single points on those structures. optB88-vdW is close kin to rev-vdW-DF2, so their agreement shows little, and RPBE has no dispersion, so it binds large fragments too weakly. A star marks what is adsorbed. Each fragment is alone in its cell on a clean face, where a film that grows is crowded and rough. Energies are electronic, with no zero-point energy unless they say so. The slab is Mo18Si42, with its lowest 27 atoms held, in a cell of 1.07 nm² by 25 Å, with a dipole correction. Its k-mesh is 2×2 shifted for structures and 3×3 for energies, which are extrapolated from a Gaussian smearing of 0.2 eV. Each energy had a search for lower electronic states. rev-vdW-DF2's also tested for a magnet, and the other methods have spin only where it found one. Wavenumbers are with the slab held still, so by the reduced mass the stretch of a bond to one of its atoms is too low, by up to about half where that atom is much the lighter. Reactants and products are each at their lowest found, and apart, from runs that aren't among those timed here. For a metal complex that any cycle doses, a whole silane, H2, O2, O3 and N2O, that is only among the forms in which it lands from the gas. Free molecules and solids were relaxed in rev-vdW-DF2 too, in cells and meshes of their own, and each method has one cutoff for them and the slab. Atoms count as bonded within 1.22 times the sum of their covalent radii plus 0.1 Å, and hollows of different stacking aren't told apart.", "search": "The learned potential PET-MAD began 18 scans and 40 guesses with the bonds half made, and refined the lowest, which it also tried at 24 other places. Another learned potential climbed from 32 copies of the lowest tops. DFT tried 3 of the lowest paths, and a lower one may exist. Moves between sites and conformers are taken to be faster than the step. One calculator jumped between all these structures, which is the likely cause of any warning on its trajectory's energy.", "known_errors": ["Against 15 barriers of small molecules on Ru, Rh, Ir and NiAl, derived from measurements (three are those of functionals that match molecular beams, one of them RPBE), the mean absolute error was 0.41 eV (46% of the mean size) in rev-vdW-DF2, 0.50 (55%) in r²SCAN+rVV10, 0.35 (39%) in optB88-vdW and 0.16 (18%) in RPBE. On average rev-vdW-DF2 put the 7 from the gas 0.56 eV (77%) too low, the 5 splittings on the surface 0.29 eV (31%) too low and the 3 recombinations 0.28 eV (22%) too high. In rev-vdW-DF2, 29 differences between them of over 0.2 eV (0.87 on average) were 58% off, and 86% had the right sign. So rev-vdW-DF2 missed our pass mark (0.2 eV and 25%, with differences under 50% off and 85% right in sign). RPBE met it. Trends between faces are barely tested. No measured case had a halogen, a precursor or a large ligand, or was on Mo or a silicide.", "A random 162 steps were searched again on PET-MAD alone, about three times as hard and from another seed. In rev-vdW-DF2 its top was over 0.1 eV lower (about 14% of a typical barrier) in 24, and that much higher in 11. Only 10 of the lower ones were converged saddles that lead to the products, and those were at most 0.5 eV lower.", "As a test of the program alone, VASP made r²SCAN+rVV10 single points on the same structures for 1099 steps of smaller fragments without spin. Its barriers differed from our DFT code's by a mean 0.004 eV (0.6% of their mean size), and by at most 0.03."], "outcome": "The top is a saddle that was converged on DFT's forces, with a negative curvature along its mode. DFT relaxations from its two sides gave the structures before and after it. Those could stop at 0.05 eV/Å, so either may be a shelf and no true minimum.", "top_above_the_reactants_eV": {"rev-vdW-DF2": 0.2, "r²SCAN+rVV10": 0.25, "optB88-vdW": 0.26, "RPBE": 0.54, "range": "0.34 eV, 109% of their mean size (0.06 eV without RPBE)"}, "top_above_the_free_molecule_eV": {"rev-vdW-DF2": -0.66, "r²SCAN+rVV10": -0.61, "optB88-vdW": -0.74, "RPBE": 0.84, "range": "1.58 eV, 222% of their mean size (0.13 eV without RPBE)", "signs": "differ, but only by RPBE's"}, "reaction_energy_eV": {"rev-vdW-DF2": -1.63, "r²SCAN+rVV10": -1.76, "optB88-vdW": -1.43, "RPBE": -0.75, "range": "1.01 eV, 73% of their mean size (0.33 eV without RPBE)", "signs": "agree"}, "rates": {"about": "By transition-state theory, at kT/h over the highest in free energy of the top and the two sides, with no tunnelling, diffusion or count of equivalent paths. Where two fragments meet, a constant is per site, and is to be multiplied by both coverages. The adsorbate's atoms vibrate harmonically on a rigid slab, with imaginary modes and those under 50 cm⁻¹ raised to that, which understates the entropy of what is loosely bound.", "°C": [200, 300, 400], "forward": {"rev-vdW-DF2_zero_point_change_to_the_top_eV": -0.03, "rev-vdW-DF2_prefactor_over_the_top_at_300_°C_per_s": "5.5e+12", "log10_rate_constant_per_s": {"rev-vdW-DF2": [10.9, 11.2, 11.5], "r²SCAN+rVV10": [10.4, 10.8, 11.1], "optB88-vdW": [10.2, 10.7, 11.0], "RPBE": [7.3, 8.3, 9.0], "range": [3.6, 2.9, 2.5], "range_without_RPBE": [0.7, 0.5, 0.5]}}, "backward": {"rev-vdW-DF2_zero_point_change_to_the_top_eV": -0.04, "rev-vdW-DF2_prefactor_over_the_top_at_300_°C_per_s": "8.7e+13", "log10_rate_constant_per_s": {"rev-vdW-DF2": [-5.2, -1.8, 0.6], "r²SCAN+rVV10": [-7.0, -3.3, -0.7], "optB88-vdW": [-3.8, -0.6, 1.6], "RPBE": [0.6, 3.0, 4.7], "range": [7.6, 6.3, 5.4], "range_without_RPBE": [3.2, 2.7, 2.3]}}, "from_the_gas": {"about": "Of an ideal gas that is trapped at every collision, and then either leaves or takes this step, on 15 sites a nm².", "collisions_per_site_and_s_at_10_Pa": [3800.0, 3400.0, 3200.0], "log10_chance_per_collision": {"rev-vdW-DF2": [-0.1, -0.4, -0.9], "r²SCAN+rVV10": [-0.1, -0.7, -1.2], "optB88-vdW": [0.0, -0.1, -0.4], "RPBE": [-15.1, -13.4, -12.1], "range": [15.1, 13.3, 11.7], "range_without_RPBE": [0.1, 0.6, 0.8]}}}, "in_rev-vdW-DF2": {"apart": {"SiI3N(CH3)2*": "no bond to the slab", "SiI2N(CH3)2*": "N to 1 Si; Si to 1 Mo and 1 Si; I to 1 Si", "I*": "I to 1 Mo and 1 Si"}, "along_the_path": {"before": {"eV_against_the_top_on_the_structures_mesh": -0.04, "parting_Si10–I12_Å": 2.65, "bonded": "I to 1 Mo and 1 Si"}, "top": {"eV_against_the_top_on_the_structures_mesh": 0.0, "parting_Si10–I12_Å": 2.87, "bonded": "I to 1 Mo and 1 Si"}, "after": {"eV_against_the_top_on_the_structures_mesh": -1.16, "parting_Si10–I12_Å": 4.19, "bonded": "Si to 2 Si; I to 1 Mo and 1 Si"}}, "at_the_top": {"bonds_to_the_slab_Å": {"I12–Si(s)": [2.79], "I12–Mo(s)": [2.9]}, "own_bonds_Å": {"C1–N5": 1.46, "N5–C6": 1.46, "N5–Si10": 1.72, "Si10–I11": 2.51, "Si10–I12": 2.87, "Si10–I13": 2.52}, "bader_charge_e": -0.18, "bader_charges_e": {"C1": 0.33, "N5": -1.44, "C6": 0.33, "Si10": 1.57, "I11": -0.39, "I12": -0.27, "I13": -0.43}, "work_function_eV": {"clean": 5.07, "with_it": 4.74}, "d_band_centre_of_the_bonded_atoms_when_clean_eV": -0.1, "largest_move_of_a_slab_atom_Å": 0.86, "wavenumbers_cm-1": "28i 18 20 30 38 54 55 68 77 93 104 114 137 170 188 227 259 294 375 392 648 955 1045 1064 1109 1142 1254 1389 1411 1416 1428 1431 1455 2876 2889 2940 2949 3018 3030", "structure_Å": "C1 0.00 0.00 3.91; H2 -0.75 -0.72 4.26; H3 -0.44 0.59 3.08; H4 0.23 0.68 4.74; N5 1.22 -0.67 3.47; C6 2.24 0.25 3.00; H7 1.86 0.89 2.19; H8 3.12 -0.28 2.64; H9 2.54 0.90 3.84; Si10 1.15 -2.36 3.11; I11 3.43 -3.26 2.53; I12 -0.68 -3.96 1.57; I13 0.40 -3.45 5.25; Mo(s) -0.02 -3.34 -1.18; Si(s) -2.90 -4.96 0.22"}}, "notes": ["SiI3N(CH3)2* is taken as it lands from the gas, with no full bond from its Si to the slab. A form with one may be much lower, and may be the one in which it lands on another face.", "In RPBE the reactant lies above the free molecule at this structure, so that method's rates here mean little."], "notes_on_the_results": {"doubts": ["I* moves an atom of the slab by 0.85 Å, so it doesn't simply lie on the face as that was cut.", "The top moves an atom of the slab by 0.86 Å, so it doesn't simply lie on the face as that was cut."]}, "run_times": ["a search for a fragment's poses with the learned potential PET-MAD (73 atoms): 810 s on 16 vCPUs (Intel Xeon).", "a search for a step's saddles with the learned potential PET-MAD (73 atoms): 908 s on 16 vCPUs (Intel Xeon).", "rev-vdW-DF2 search for a saddle and its ends in our DFT code, with the learned potential PET-MAD choosing the steps, 2 runs (73 atoms): 205 to 3,325 s each on 16 vCPUs (Intel Xeon).", "rev-vdW-DF2 relaxation of a slab in our DFT code (60 atoms): 35 s on 16 vCPUs (Intel Xeon).", "rev-vdW-DF2 single point on a slab in our DFT code, with a search for lower electronic states, 3 runs (60 to 73 atoms): 21 to 282 s each on 16 vCPUs (AMD EPYC, Intel Xeon).", "r²SCAN+rVV10 single point on a slab in our DFT code, with a search for lower electronic states, 2 runs (60 to 73 atoms): 94 to 127 s each on 16 vCPUs (AMD EPYC, Intel Xeon).", "optB88-vdW single point on a slab in our DFT code, with a search for lower electronic states, 2 runs (60 to 73 atoms): 38 to 39 s each on 16 vCPUs (AMD EPYC, Intel Xeon).", "RPBE single point on a slab in our DFT code, with a search for lower electronic states, 2 runs (60 to 73 atoms): 33 to 35 s each on 16 vCPUs (AMD EPYC, Intel Xeon).", "searches for saddles and their ends with a learned potential, and not DFT (73 atoms): 23 s on one shared H100.", "rev-vdW-DF2 force constants of an adsorbate by finite differences in our DFT code, 3 runs (73 atoms): 379 to 781 s each on 16 vCPUs (AMD EPYC, Intel Xeon)."]}